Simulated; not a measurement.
{"formula": "NiS", "space_group": "R3m", "property": "magnetocrystalline anisotropy and orbital moments", "method": {"name": "r²SCAN with spin–orbit coupling, in the projected form, by second variation, summed by tetrahedra, without the spins' canting", "program": "dft", "known_error": "On 20 ferromagnetic metals in our tests, given their measured structures and orders, it had the measured easy direction for 16 and the anisotropy constant within a factor of two for 10, but another order can reverse its sign. r²SCAN has no unique form for spins that can tilt. On 60 random magnets with small cells, in the DFT code but with smearing, older PAW data and coarser k-meshes, the spin–orbit part in its multicollinear form, which we trust less, differed from the projected form's by a median of 21%, and had the other sign for 6."}, "notes": ["The anisotropy is for 0 K, and includes the dipolar energy. We haven't tested the orbital moments against measurements.", "The remaining notes are on the crystal's structure and ground state.", "A real form can lie above another if it is made at high pressure or temperature. DFT can also misrank two forms, as r²SCAN puts rutile above anatase, and hcp Co above bcc.", "Without a U, r²SCAN can turn an insulating sulfide or selenide with moments into a metal, as r²SCAN did GaV₄S₈ in our tests, though most such metals had no gap in HSE06 either."], "caution": "The crystal's structure or ground state is in some doubt; see the notes after the results.", "structure": {"cell": {"a": 9.562, "c": 3.153}, "sites": [["Ni", "9b", 0.0874, 0.9126, 0], ["S", "9b", 0.2213, 0.7787, 0.1419]], "relaxed_in": "r²SCAN", "starting_structure": "a measured one from the Crystallography Open Database"}, "values": {"anisotropy_constant_MJ_per_m3": -0.1, "anisotropy_energy_meV_per_magnetic_atom": -0.018, "easy_plane_at_right_angles_to": "c", "direction_is_clear_of_the_k_point_error": true, "orbital_moments_μB": {"spins along c": {"Ni": 0.028}, "spins along a": {"Ni": 0.037}}}, "ground_state": {"method": "r²SCAN", "program": "dft", "energy_above_hull_meV_per_atom": 32, "magnetic_order": "antiferromagnetic"}, "notes_on_the_results": {"notes": ["In the calculated order, spins are parallel out to 2.51 Å, and opposed in all of the Ni–Ni pairs at 3.15 Å and in all at 3.73 Å. The real crystal's pattern can be another.", "Spin–orbit coupling is added to the collinear state by second variation. In r²SCAN the spin moments within atomic spheres are Ni ±0.64 μB.", "The spins lie in the plane at right angles to c. Along c they cost 0.0179 meV per magnetic atom more, so K = −0.103 MJ/m³, to within about 0.008 from the k-points and how they are summed.", "In meV per magnetic atom, the energy along a less that along c is made of −0.0173 from spin–orbit coupling in second variation with smearing, +0.0025 from removing the smearing and −0.0031 from the dipolar fields between the atoms (without a sample's shape). Half the change in each element's spin–orbit energy is Ni −0.0048, S −0.0128. That splits what two elements cause together equally between them, and would add up to the first part if second order were exact.", "Orbital moments are means over a site's atoms, projected on orthogonalised (Löwdin) atomic orbitals, in second variation, and positive where parallel to the atom's spin.", "The dipolar part is summed over the spin density of the run without spin–orbit coupling. It leaves out each atom's field on itself, taking an atom to be all the points that lie nearest to it. With touching spheres as the atoms, it would be −0.0030 meV per magnetic atom, in place of −0.0031.", "In its projected form, r²SCAN sees the spin density only along the direction that is being tested, so a tilt of the spins away from that direction has no exchange field. Symmetry lets the spins cant when they lie along some of these directions. The projected form leaves out the energy of that canting, which can exceed the whole anisotropy, and reverse its sign.", "The finest k-mesh has 1,792 points. The directions' energies are summed on it by tetrahedra, which have no smearing but converge more slowly with the k-mesh. The density, the spin and orbital moments and the elements' shares have a Gaussian smearing of 0.1 eV. The PAW data and the cutoff, of 528 eV, are the defaults of the DFT code.", "The remaining notes are on the crystal's structure and ground state.", "The crystal lies 32 meV per atom above another structure of this formula, a measured one (COD 9009240) in space group P6_3/mmc.", "DFT often gives a metal weak moments that the real one lacks, so this one's may not be real."]}, "run_times": {"this_property": ["r²SCAN single point (12 atoms, 224 k-points, spin-polarised): 19 s on 4 vCPUs (Intel Xeon).", "NumPy and SciPy, dipolar sum over the spin density: 4 s on 4 vCPUs (Intel Xeon).", "r²SCAN single point with force-theorem magnetic anisotropy, continued from the converged state (12 atoms, 224 k-points, 1,792-point k-mesh for the non-self-consistent bands, spin-polarised): 4.3 min on 4 vCPUs (Intel Xeon).", "Together these used 19 vCPU-minutes."]}}